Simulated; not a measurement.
{"formula": "Bi2I4O13", "space_group": "P2_12_12_1", "property": "relaxed structure and ground state", "method": {"name": "PBE0", "program": "dft", "in_general": "The crystal is relaxed with density functional theory in a plane-wave PAW code, using PBE0, a hybrid functional with a quarter of exact exchange, with spin. DFT starts from a learned potential's guess (PET-MAD or PET-OMat) where that lies near the starting structure, and from the starting structure too where the guess goes far. A few collinear magnetic orders are tried wherever a moment survives, and the relaxation keeps the starting symmetry unless such an order lowers it. All this is at 0 K, for perfectly ordered crystals, without zero-point energy, spin–orbit coupling, a Hubbard U or long-range dispersion forces. Here r²SCAN relaxes each crystal first and searches its magnetic orders. PBE0 then relaxes it again on a coarser k-mesh, and its energy is corrected to the usual mesh by the change that r²SCAN shows between the two. In HSE06, where we tested it, that leaves an error of about 2 meV per atom in an insulator, and up to 20 in a metal. Where both functionals give a crystal no moments and a gap of over 0.15 eV, and r²SCAN shows that the coarser mesh displaces its structure, that is corrected in the same way.", "caveats": ["Spin–orbit coupling, which is left out, may narrow this gap. In our tests on 266 insulators with bismuth, pooled over methods from PBE and r²SCAN to hybrids and G₀W₀, it took 0.45 eV off the gap in the median, and up to 1.7."]}, "values": {"volume_Å3_per_atom": 16.18, "density_g_per_cm3": 6.12, "formation_energy_eV_per_atom": -0.478, "band_gap_eV": 5.37, "least_direct_gap_eV": 5.38, "magnetic_order": "none"}, "structure": {"cell": {"a": 5.861, "b": 12.39, "c": 16.937}, "sites": [["Bi", "4a", 0.2066, 0.1543, 0.1728], ["Bi", "4a", 0.2269, 0.5168, 0.2039], ["I", "4a", 0.06, 0.1396, 0.969], ["I", "4a", 0.1111, 0.5487, 0.926], ["I", "4a", 0.1751, 0.831, 0.2385], ["I", "4a", 0.2386, 0.8317, 0.908], ["O", "4a", 0.0267, 0.0738, 0.3953], ["O", "4a", 0.0385, 0.508, 0.559], ["O", "4a", 0.0367, 0.6326, 0.427], ["O", "4a", 0.0568, 0.1687, 0.5591], ["O", "4a", 0.0805, 0.5335, 0.8198], ["O", "4a", 0.1008, 0.9483, 0.5519], ["O", "4a", 0.0911, 0.3323, 0.2028], ["O", "4a", 0.0937, 0.8467, 0.8139], ["O", "4a", 0.109, 0.2918, 0.3883], ["O", "4a", 0.0868, 0.9841, 0.2251], ["O", "4a", 0.1217, 0.1505, 0.8158], ["O", "4a", 0.1272, 0.6699, 0.2636], ["O", "4a", 0.1824, 0.7183, 0.561]], "relaxed_in": "PBE0", "starting_structure": "a measured one from the Crystallography Open Database", "before_relaxation": {"space_group": "P2_12_12_1", "cell": {"a": 5.683, "b": 12.394, "c": 16.849}, "sites": [["Bi", "4a", 0.216, 0.1559, 0.175], ["Bi", "4a", 0.2277, 0.5123, 0.2027], ["I", "4a", 0.0604, 0.1405, 0.97], ["I", "4a", 0.1202, 0.547, 0.9276], ["I", "4a", 0.1887, 0.8279, 0.2353], ["I", "4a", 0.236, 0.8325, 0.9115], ["O", "4a", 0.0286, 0.0683, 0.3987], ["O", "4a", 0.0369, 0.5066, 0.5579], ["O", "4a", 0.0416, 0.632, 0.4238], ["O", "4a", 0.0634, 0.1642, 0.5576], ["O", "4a", 0.0818, 0.537, 0.8196], ["O", "4a", 0.0861, 0.9418, 0.5498], ["O", "4a", 0.0867, 0.3312, 0.2025], ["O", "4a", 0.0867, 0.8439, 0.8164], ["O", "4a", 0.0963, 0.2881, 0.3918], ["O", "4a", 0.0968, 0.9816, 0.2249], ["O", "4a", 0.1012, 0.1552, 0.8149], ["O", "4a", 0.1296, 0.6646, 0.2623], ["O", "4a", 0.1964, 0.7158, 0.5593]]}}, "measured": ["Measured at 163 K: a = 5.683 Å, b = 12.394 Å and c = 16.849 Å (Cao et al., Inorganic Chemistry, 2011; COD 4327180). The relaxed volume is 3.6% larger. In the measured cell, the relaxed fractional coordinates put every atom within 0.14 Å of its measured place."], "notes_on_the_results": {"notes": ["Relaxed Bi₂I₄O₁₃: space group P2_12_12_1, 76 atoms in the primitive cell, 16.18 Å³ per atom, 6.12 g/cm³", "Neighbours: Bi1 has 7 O at 2.23 to 2.66 Å. Bi2 has 7 O (5 at 2.23 to 2.42 and 2 at 2.75 to 2.83 Å) [1 more O at 3.13 Å]. I1, I2 and I4 have 3 O at 1.79 to 1.85 Å [IO₃ trigonal pyramid]. I3 has 4 O at 1.79 to 2.06 Å. O1, O3 and O5 have 1 I at 1.82 to 1.85 Å and 1 Bi at 2.23 to 2.35 Å (I–O–Bi 121 to 144°). O2, O6 and O13 have 1 I at 1.79 to 1.80 Å and 1 Bi at 2.55 to 2.83 Å (I–O–Bi 118 to 138°). O4, O9 and O11 have 1 I at 1.79 to 1.80 Å. O7, O10 and O12 have 1 I at 1.85 to 2.06 Å and 2 Bi at 2.23 to 2.42 Å. O8 has 1 I at 1.82 Å and 2 Bi at 2.66 and 2.75 Å. The shortest Bi–Bi distance is 3.70 Å.", "Formation energy: −0.478 eV per atom, from rhombohedral Bi (space group R-3m), solid I₂ (space group Cmce) and O₂ molecules.", "Magnetism: no moments.", "r²SCAN had relaxed the crystal to 15.92 Å³ per atom.", "Band gap (PBE0): 5.37 eV, indirect, from the zone-boundary point k = (0.5, 0, 0.5) to Γ. The least direct gap is 5.38 eV, at Γ. Spin–orbit coupling, which is left out, may narrow this gap. In our tests on 266 insulators with bismuth, pooled over methods from PBE and r²SCAN to hybrids and G₀W₀, it took 0.45 eV off the gap in the median, and up to 1.7. On this structure r²SCAN's gap is 3.84 eV, and direct. Here k is in the reciprocal axes of the conventional cell."]}, "run_times": {"this_calculation": ["The learned potential PET-MAD, first guess at the structure, which DFT may not use (76 atoms): 23 s on 4 vCPUs (AMD EPYC).", "r²SCAN single point, 3 runs (76 atoms): from 40 s (8 k-points, spin-polarised) to 82 s (40 k-points) on 16 vCPUs, summing to 3.1 min.", "r²SCAN single point (76 atoms, 4 k-points): 5.2 min on 4 vCPUs (Intel Xeon).", "r²SCAN relaxation (76 atoms, 8 k-points, 11 steps): 4.5 min on 16 vCPUs (AMD EPYC).", "PBE0 relaxation (76 atoms, 4 k-points, 9 steps): 4.9 min on 32 vCPUs (AMD EPYC).", "r²SCAN single point with band energies, 2 runs (76 atoms, 8 k-points): 44 s (bands at 15 k-points) and 73 s (bands at 26 k-points) on 16 vCPUs (AMD EPYC).", "PBE0 single point with band energies (76 atoms, 4 k-points, bands at 2 k-points): 97 s on 32 vCPUs (AMD EPYC).", "Together these used 6.4 vCPU-hours."]}}